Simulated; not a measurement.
{"formula": "CaSnF6", "space_group": "R-3", "property": "quasiparticle band gap", "method": {"name": "G₀W₀ from r²SCAN, without phonons or spin–orbit coupling, but for the values that name the coupling", "program": "dft", "known_error": "In our tests on 11 crystals to which it gave over 7 eV, G₀W₀ from r²SCAN missed the measured band gap by 0.45 eV on average and by up to 0.9, and was too wide in all five oxides and too narrow in three of four fluorides."}, "notes": ["For the gap with spin–orbit coupling, each band edge is moved as the coupling moves it in r²SCAN.", "Excitons absorb light below this gap: in our calculations on halides by 0.1 eV in a network with a narrow gap, as in PbI₂, and by 0.5 to 2.3 eV where the gap is wide or the complexes are separate, as in NaCl, LiF and Cs₂TiBr₆.", "The DFT code gives the quasiparticle levels, and our own scripts extrapolate them in plane waves and k-points and interpolate them onto a denser mesh of k-points.", "Coordinates of k are in the reciprocal axes of the conventional cell."], "caution": "Some of these results are doubtful; see the notes after them.", "structure": {"cell": {"a": 5.678, "c": 14.707}, "sites": [["Ca", "3a", 0, 0, 0], ["Sn", "3b", 0, 0, 0.5], ["F", "18f", 0.0237, 0.4214, 0.2442]], "relaxed_in": "r²SCAN", "starting_structure": "a calculated one from the Materials Project"}, "values": {"band_gap_eV": 10.91, "gap_type": "direct, or nearly so", "valence_top_at": "Γ", "conduction_bottom_at": "Γ", "least_direct_gap_eV": 10.91, "numerical_error_eV": 0.12, "quasiparticle_weight_at_valence_top": 0.81, "quasiparticle_weight_at_conduction_bottom": 0.88, "gap_between_the_same_states_in_r²SCAN_eV": 6.7, "gap_between_the_same_states_with_bare_exchange_eV": 18.6, "band_gap_with_spin_orbit_eV": 10.9, "least_direct_gap_with_spin_orbit_eV": 10.9}, "ground_state": {"method": "r²SCAN", "program": "dft", "energy_above_hull_meV_per_atom": 0, "band_gap_eV": 6.7, "band_gap_with_spin_orbit_eV": 6.69, "magnetic_order": "none"}, "notes_on_the_results": {"notes": ["Other k-points, in another valley or along a flat band, lie so near an edge in energy that whether the gap is direct is too close to tell. Taken at face value, the valence band is 0.02 eV lower at the zone-boundary point k = (0, 0.5, 1) than at Γ.", "On 50 k-points, with the screening and the empty bands cut off at 100 eV, G₀W₀'s gap is an unconverged 10.41 eV. Extrapolating the mesh, from 16 and 50 points, changes that by −0.01 eV. Extrapolating the basis, by runs with harder PAW files and cutoffs of up to 260 eV on a coarser mesh, and by a remainder that is fitted to higher cutoffs in small cells, changes it by +0.50 eV. The numerical error is about ±0.12 eV, mostly from the basis.", "Leaving out phonons usually makes so wide a gap wider than the real one, but G₀W₀ itself can fall short here, and the two errors then partly cancel: against measured gaps with the phonons' narrowing removed, G₀W₀ from r²SCAN was 0.3 eV too narrow in MgO and 0.9 in LiF.", "Spin–orbit coupling changes r²SCAN's gap by under 0.02 eV."]}, "run_times": {"this_property": ["G₀W₀@r²SCAN quasiparticle energies with their ground state, 6 runs (8 atoms): from 6 s (4 k-points, 344 bands, 100 eV screening cutoff) to 24 s (4 k-points, 1,340 bands, 260 eV screening cutoff) on 4 vCPUs (AMD EPYC), summing to 78 s.", "r²SCAN single point with band energies (8 atoms, 4×4×4 k-mesh, bands at 8 k-points): 5 s on 4 vCPUs (AMD EPYC).", "r²SCAN+SOC single point with band energies (8 atoms, 4×4×4 k-mesh, with a search for the band edges over many further k-points): 8 s on 16 vCPUs (AMD EPYC).", "Together these used 7.7 vCPU-minutes."]}}